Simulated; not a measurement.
{"formula": "MgIr3B", "space_group": "P-62m", "property": "Mössbauer parameters", "of": {"nucleus": "193Ir"}, "method": {"name": "r²SCAN", "program": "dft", "known_error": "These runs use's own PAW data, which differ from the ground state's."}, "notes": ["Spin–orbit coupling is left out, which can move the gradients at and beside Ir. In our tests it moved some heavy elements' by next to nothing, and Bi's in Bi₂Se₃ by over half."], "values": {"sites": {"Ir1": {"isomer_shift_mm_per_s": 0.06, "quadrupole_splitting_mm_per_s": -2.17, "Vzz_1e21_V_per_m2": -12.8, "asymmetry": 0.78, "Vzz_axis": "at right angles to c"}, "Ir2": {"isomer_shift_mm_per_s": 0.15, "quadrupole_splitting_mm_per_s": -2.28, "Vzz_1e21_V_per_m2": -13.5, "asymmetry": 0.76, "Vzz_axis": "at right angles to c"}}, "mean_isomer_shift_mm_per_s": 0.12}, "structure": {"cell": {"a": 9.055, "c": 2.826}, "sites": [["Mg", "3f", 0.3706, 0, 0], ["Ir", "3f", 0.821, 0, 0], ["Ir", "6k", 0.1661, 0.6894, 0.5], ["B", "1b", 0, 0, 0.5], ["B", "2c", "1/3", "2/3", 0]], "relaxed_in": "r²SCAN", "starting_structure": "a calculated one, made by putting other elements into a structure from the Materials Project or the Crystallography Open Database and relaxing it with the learned potential PET-OMat"}, "ground_state": {"method": "r²SCAN", "program": "dft", "energy_above_hull_meV_per_atom": 10, "magnetic_order": "none"}, "notes_on_the_results": {"notes": ["The parameters are for atoms at rest. Velocities are for the γ ray of 73 keV. The splitting has the sign of eQVzz, for the ground level's tabulated quadrupole moment Q of +751 mb (Stone, IAEA, INDC(NDS)-0833, 2021). A site's number counts its element's sites in the structure's order.", "By Löwdin's projections in the DFT code, Ir1's d orbitals hold 7.93 electrons, and dxy + dx²−y² − (dxz + dyz)/2 − dz² is +0.16, with z along the axis of Vzz; Ir2's d orbitals hold 8.04 electrons, and dxy + dx²−y² − (dxz + dyz)/2 − dz² is +0.18, with z along the axis of Vzz. These counts move charge from anions to cations, so they compare only between sites with like neighbours, and to about 0.03 electron. A positive imbalance makes Vzz more positive, but uneven p orbitals, which aren't counted, often outweigh it.", "The isomer shift is against Ir metal, from the density at the nucleus by a straight line that is fitted to the measured shifts of 7 sites. So few sites make the known error itself unsure, and five of them are complex ions, which we calculated in salts of our own choice."]}, "run_times": {"this_property": ["r²SCAN single point with electric field gradients (15 atoms, 1,078 k-points): 1.9 min on 4 vCPUs (Intel Xeon).", "r²SCAN single point with electric field gradients on a coarser k-mesh as a check (15 atoms, 612 k-points): 85 s on 4 vCPUs (Intel Xeon).", "r²SCAN single point (15 atoms, 612 k-points): 53 s on 4 vCPUs (AMD EPYC).", "Together these used 17 vCPU-minutes."]}}